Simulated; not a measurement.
{"formula": "NaInSn2F8", "space_group": "P2/m", "property": "band gap", "method": {"name": "HSE06, without phonons or spin–orbit coupling, but for the values that name the coupling", "program": "dft", "known_error": "In our tests on 31 oxides and halides of Zn, Cd, Ga, In, Ge, Sn or Sb, HSE06's gap was nearly always narrower than the measured one, by 0.55 eV on average."}, "notes": ["HSE06's band edges were sought on its k-mesh, at points where the ground state's bands lie at or near their edges, and where its own levels pointed to a narrower gap. So a place that symmetry doesn't fix is usually taken from those bands, and is only rough.", "The change that spin–orbit coupling makes to the gap is from HSE06 made self-consistent with it.", "Coordinates of k are in the reciprocal axes of the conventional cell."], "values": {"band_gap_eV": 3.95, "gap_type": "indirect", "valence_top_at": "near k = (0.28, 0.5, −0.03)", "conduction_bottom_at": "zone-boundary point k = (0.5, 0, 0)", "least_direct_gap_eV": 4.09, "least_direct_gap_at": "zone-boundary point k = (0.5, 0, 0)", "band_gap_with_spin_orbit_eV": 3.94, "least_direct_gap_with_spin_orbit_eV": 4.08}, "structure": {"cell": {"a": 5.945, "b": 3.997, "c": 7.668, "beta": 92.77}, "sites": [["Na", "1a", 0, 0, 0], ["In", "1c", 0, 0, 0.5], ["Sn", "2n", 0.4654, 0.5, 0.7517], ["F", "2m", 0.1689, 0, 0.2793], ["F", "2m", 0.2869, 0, 0.7167], ["F", "2n", 0.1933, 0.5, 0.5414], ["F", "2n", 0.2435, 0.5, 0.9533]], "relaxed_in": "r²SCAN+rVV10", "starting_structure": "a calculated one from the Alexandria database"}, "ground_state": {"method": "r²SCAN+rVV10", "program": "dft", "energy_above_hull_meV_per_atom": 76, "band_gap_eV": 3.17, "band_gap_with_spin_orbit_eV": 3.17, "magnetic_order": "none"}, "notes_on_the_results": {"notes": ["The remaining notes are on the crystal's structure and ground state.", "The crystal's relaxation began in space group P-1 with 12 atoms in the primitive cell, and ended within 0.03 Å of the higher symmetry of space group P2/m."]}, "run_times": {"this_property": ["HSE06 single point with band energies, 2 runs (12 atoms): 10 s (30 k-points, bands at 2 k-points) and 14 s (32 k-points, bands at 4 k-points) on 16 vCPUs (Intel Xeon).", "HSE06+SOC single point with band energies (12 atoms, 30 k-points, bands at 2 k-points): 87 s on 16 vCPUs (Intel Xeon).", "Together these used 30 vCPU-minutes."]}}